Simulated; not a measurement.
{"formula": "La2Co2Te", "space_group": "P6_3/mmc", "property": "magnetocrystalline anisotropy and orbital moments", "method": {"name": "r²SCAN with spin–orbit coupling, in the projected form, by second variation, summed by tetrahedra", "program": "dft", "known_error": "On 20 ferromagnetic metals in our tests, given their measured structures and orders, it had the measured easy direction for 16 and the anisotropy constant within a factor of two for 10, but another order can reverse its sign. r²SCAN has no unique form for spins that can tilt. On 60 random magnets with small cells, in the DFT code but with smearing, older PAW data and coarser k-meshes, the spin–orbit part in its multicollinear form, which we trust less, differed from the projected form's by a median of 21%, and had the other sign for 6. In the projected form, second variation came within 10% of self-consistent runs for 56 of the 58 of those that had both."}, "notes": ["The anisotropy is for 0 K, and includes the dipolar energy. We haven't tested the orbital moments against measurements.", "The remaining notes are on the crystal's structure and ground state.", "r²SCAN can give a metal moments that are too large, or that the real one lacks, and can choose the wrong order."], "caution": "Some of these results are doubtful; see the notes after them.", "values": {"anisotropy_constant_MJ_per_m3": -0.016, "anisotropy_energy_meV_per_magnetic_atom": -0.0065, "easy_plane_at_right_angles_to": "c", "direction_is_clear_of_the_k_point_error": false, "spin_magnetisation_T": 0.2, "orbital_moments_μB": {"spins along c": {"La": -0.006, "Co": 0.08}, "spins along a": {"La": -0.011, "Co": 0.075}}}, "structure": {"cell": {"a": 4.153, "c": 17.191}, "sites": [["La", "4e", 0, 0, 0.1164], ["Co", "4f", "1/3", "2/3", 0.5043], ["Te", "2c", "1/3", "2/3", 0.25]], "relaxed_in": "r²SCAN", "starting_structure": "a calculated one, made by putting other elements into a structure from the Materials Project or the Crystallography Open Database and relaxing it with the learned potential PET-OMat"}, "ground_state": {"method": "r²SCAN", "program": "dft", "energy_above_hull_meV_per_atom": 60, "magnetic_order": "ferromagnetic", "kind_of_order_is_decided_in_this_method": false}, "notes_on_the_results": {"notes": ["Spin–orbit coupling is added to the collinear state by second variation. In r²SCAN the spin moments within atomic spheres are La −0.17, Co 1.75 μB.", "The spins come out lying in the plane at right angles to c. Along c they cost 0.0065 meV per magnetic atom more, so K = −0.0163 MJ/m³, to within about 0.0355 from the k-points and how they are summed. K is too near its error, so which direction is easier isn't settled.", "In meV per magnetic atom, the energy along a less that along c is made of +0.0380 from spin–orbit coupling in second variation with smearing, −0.0118 from removing the smearing and −0.0327 from the dipolar fields between the atoms (without a sample's shape). Half the change in each element's spin–orbit energy is La −0.0021, Co +0.0472, Te −0.0061. That splits what two elements cause together equally between them, and would add up to the first part if second order were exact.", "Orbital moments are means over a site's atoms, projected on orthogonalised (Löwdin) atomic orbitals, in second variation, and positive where parallel to the atom's spin.", "The anisotropy field 2|K|/M would be 0.202 T, but no field, magnetic hardness or energy product is given as a value, since K's sign isn't settled.", "The dipolar part is summed over the spin density of the run without spin–orbit coupling. It leaves out each atom's field on itself, taking an atom to be all the points that lie nearest to it. With touching spheres as the atoms, it would be −0.0354 meV per magnetic atom, in place of −0.0327.", "In its projected form, r²SCAN sees the spin density only along the direction that is being tested, so a tilt of the spins away from that direction has no exchange field.", "The finest k-mesh has 1,944 points. The directions' energies are summed on it by tetrahedra, which have no smearing but converge more slowly with the k-mesh. The density, the spin and orbital moments and the elements' shares have a Gaussian smearing of 0.1 eV. The PAW data and the cutoff, of 561 eV, are the defaults of the DFT code.", "The remaining notes are on the crystal's structure and ground state.", "The magnetic order is undecided, since the lowest states are too close to rank with confidence."]}, "run_times": {"this_property": ["r²SCAN single point (10 atoms, 243 k-points, spin-polarised): 39 s on 4 vCPUs (Intel Xeon).", "NumPy and SciPy, dipolar sum over the spin density: 9 s on 4 vCPUs (Intel Xeon).", "r²SCAN single point with force-theorem magnetic anisotropy, continued from the converged state (10 atoms, 243 k-points, 1,944-point k-mesh for the non-self-consistent bands, spin-polarised): 5.0 min on 4 vCPUs (Intel Xeon).", "Together these used 23 vCPU-minutes."]}}